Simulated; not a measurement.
{"formula": "Ba2SrWO6", "space_group": "R-3", "property": "point defect", "of": {"defect": "V on W's site"}, "method": {"name": "HSE06 supercell at one k-point, with the atoms held where r²SCAN left them after a search in PBEsol, and corrected for its size", "program": "VASP 6.6.1, with our DFT code for the band gap and the permittivities, and pydefect 0.10.1 for the correction", "known_error": "Twelve levels of V to Ni in five semiconductors, none an oxide or halide, lay 0.2 eV too near the valence band on average and up to 0.75."}, "notes": ["Charges from +3 to −2 were calculated, in a supercell of 60 atoms whose images lie 10.4 Å apart. There, at one mean-value k-point, away from Γ, VASP relaxed 26 defect structures with PBEsol, and then, with r²SCAN, the best at each charge that the defect held. A relaxation stops, often at its first step in the second functional, once it is predicted to gain under 4 meV more in the first or 8 meV in the second, and that gain is counted. One that runs out of steps may have up to 50 meV left. The size correction (after Kumagai and Oba) uses a static permittivity of 21 to 43 by axis.", "Where V has a partly filled d or f shell, its levels are less sure, since its structures and spins come from semilocal functionals, and a hybrid too can misplace such a shell.", "This V has no valence electron left to give once the defect's charge is −1, so at +1 the further holes are on the host's atoms. Only the nearest neighbours are listed, so longer bonds may be left out.", "The remaining notes are on the crystal's structure and ground state.", "In a wide-gap oxide of Ti, V, Nb, Ta, Mo or W, the gap in r²SCAN is typically 0 to 15% below the measured edge of absorption, by our tests."], "caution": "Some of these results are doubtful; see the notes after them.", "structure": {"cell": {"a": 6.125, "c": 14.634}, "sites": [["Ba", "6c", 0, 0, 0.2525], ["Sr", "3a", 0, 0, 0], ["W", "3b", 0, 0, 0.5], ["O", "18f", 0.0444, 0.4612, 0.2426]], "relaxed_in": "r²SCAN", "starting_structure": "a calculated one from the Materials Project"}, "values": {"host_band_gap_eV": 4.44, "stable_charges": [2, 1, -1, -2], "transition_levels": [{"charges": "+2/+1", "above_valence_band_eV": 0.73, "below_conduction_band_eV": 3.71}, {"charges": "+1/-1", "above_valence_band_eV": 1.72, "below_conduction_band_eV": 2.72}, {"charges": "-1/-2", "above_valence_band_eV": 3.2, "below_conduction_band_eV": 1.24}]}, "ground_state": {"method": "r²SCAN", "program": "our DFT code", "energy_above_hull_meV_per_atom": 0, "magnetic_order": "none"}, "notes_on_the_results": {"notes": ["VASP then ran HSE06 on five of the defect's structures and on the perfect cell, with the atoms held. Those are the states that were stable in r²SCAN or might become so, with any other spin that lay lowest in PBEsol but that neither of the two could hold, and the hybrid hasn't tested any other charge. The valence-band top is the perfect cell's highest level, moved by r²SCAN's step from its k-point to the true top, and the gap of 4.4 eV is HSE06's by our DFT code. These values leave out spin–orbit coupling, which narrows the ground state's gap by 0.02 eV.", "As the Fermi level rises through the gap, the defect's charge goes from +2 to +1, then −1, then −2. (+2/+1) lies 0.73 eV above the valence-band top and 3.71 eV below the conduction-band bottom. (+1/−1) lies 1.72 eV above the valence-band top and 2.72 eV below the conduction-band bottom. It takes more than one electron at once (negative U), and there the charge 0 lies 0.25 eV higher. (−1/−2) lies 3.20 eV above the valence-band top and 1.24 eV below the conduction-band bottom.", "Counting from the valence-band top, the study from r²SCAN's energies, in the same gap, has (+2/+1) at 0.75 eV; (+1/−1) at 1.59 eV; (−1/−2) at 3.76 eV.", "At a charge of −1, it has 6 O at 1.91 Å, where W had 6 O at 1.93 Å. At a charge of −2, with one unpaired electron and 95% of the atoms' spin on one V, it has 6 O at 1.94 to 1.98 Å, where W had 6 O at 1.93 Å. At a charge of +1, it has 6 O at 1.76 to 2.12 Å, where W had 6 O at 1.93 Å, and one O atom has moved 0.8 Å off its site, and two O have formed a bond of 1.50 Å. At a charge of +2, with one unpaired electron and 78% of the atoms' spin on two O, it has 5 O at 1.71 to 2.06 Å, where W had 6 O at 1.93 Å (of which 1 O is now 2.41 Å away), and lies 0.3 Å off the site, and one O atom has moved 1.1 Å off its site, and two O have formed a bond of 1.41 Å.", "At a charge of +2, HSE06 leaves a force of 1.0 eV/Å, net of any in the perfect cell, on an atom, so that state might gain up to some tenths of an eV by relaxing.", "In the study in r²SCAN, the last hole at a charge of +2 is bound hardly more deeply, if at all, than one that traps itself in the perfect crystal, which gains 0.90 eV with its self-interaction avoided. So it may belong or pass to the host, and that charge may not be stable. In such a compound of W, HSE06's gap may be too wide as well as too narrow, and the levels' depths err with it.", "Another form of this crystal is 1 meV per atom lower, so this one may be unstable to a distortion that this supercell can't hold."]}, "run_times": {"this_property": ["Our DFT code, r²SCAN single point (10 atoms, 4×4×4 k-mesh): 7 s on 4 vCPUs (AMD EPYC).", "Our DFT code, HSE06 single point with band energies (10 atoms, 3×3×3 k-mesh, bands at 2 k-points): 21 s on 16 vCPUs (AMD EPYC).", "Our DFT code, r²SCAN single point with band energies (10 atoms, 5×5×5 k-mesh, bands at 4 k-points): 6 s on 4 vCPUs (AMD EPYC).", "Our DFT code, r²SCAN DFPT Γ-point phonons, permittivity and Born charges with their ground state (10 atoms, 4×4×4 k-mesh, further k-points of its own for the field's response): 17 s on 16 vCPUs (AMD EPYC).", "pydefect, finite-size charge corrections, 32 runs: 2 to 5 s each on 4 vCPUs, summing to 82 s.", "Its runs, timed or not, include those on the perfect crystal, and the semilocal search for the defect's structures."]}}